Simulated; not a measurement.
{"material": "amorphous SiO₂/largely crystalline HfO₂ with an oxide layer of 75% Ba and 25% La", "family": "dipole layers between amorphous silica and largely crystalline hafnia", "design": {"dopant": "Ba", "codopant": "La", "share": 25}, "added_cations_1e14_per_cm2": {"Ba": 5.44, "La": 1.81}, "method": "Learned potentials made this structure. NEP89 quenched the two films, and PET-MAD relaxed them, and then, with every mass set to 25 u, melted the middle of the stack at 5000 K, held it at 3200 K for 4.5 ps, cooled it to 1400 K in 9 ps and then to 100 K, and relaxed it. r²SCAN at 500 eV (PAW, Γ point, dipole correction) then relaxed it for up to 12 steps, towards 0.12 eV/Å. Atoms tagged 0 stayed where the potentials put them, and those tagged 2 moved as one body. The undoped stacks' and crystalline oxides' values were calculated beforehand in the DFT code, with the same PAW files. A threshold shift is the vacuum step of a blank, which is the same stack with a layer of HfO₂, less this stack's.", "check_against_measurements": "This method missed its check: for six elements, differences between mean shifts were 0.32 V off, where 0.25 was allowed and predicting no change gives 0.44. That supports a large change's direction, and not its size. The other quantities are unchecked. No measured shift was compared for Ba.", "limits": "There is no silicon channel, gate metal or fixed charge, and the layer was put at the interface by hand. The potentials have no explicit long-range electrostatics. PET-MAD's energies favour large dipoles more than r²SCAN's do, so it probably exaggerates differences between layers. The slab's free faces can set its gap. The melt's height is fixed by an assumed volume for each oxide, which the added thickness mostly repeats.", "note": "This is one small glass. Its step scatters from glass to glass by 0.6 to 1.2 V, depending on the layer, so only the mean of many is a prediction. A state's shares are as the DFT code divides it among the atoms, and another division would give other shares.", "zero_of_the_shifts": "The blank only adds HfO₂ to HfO₂, which should shift nothing, yet its vacuum step lies 0.26 ± 0.05 V from that of the stack with no layer, for an unknown cause. So the zero of these shifts is unsure by about that much, and those from the blank were mostly more negative than the measured ones.", "threshold_shift_of_all_cells_V": {"mean": -1.266, "standard_error": 0.076, "cells": 128, "mean_from_the_stack_with_no_layer": -1.001}, "r2SCAN": {"vacuum_step_hafnia_less_silica_eV": 1.133, "slab_gap_eV": 3.174, "highest_filled_state_shares": {"O": 0.95, "Si": 0.0, "Hf": 0.04, "La": 0.01, "Ba": 0.0}, "lowest_empty_state_shares": {"O": 0.69, "Si": 0.29, "Hf": 0.0, "La": 0.0, "Ba": 0.02}, "threshold_shift_V": -2.81, "largest_force_left_eV_per_angstrom": 0.102, "dopants": {"Ba": {"effective_coordination_number": 5.65, "oxygen_bond_angstrom": 2.678, "share_of_its_oxygens_on_Si": 0.7, "share_of_its_oxygens_on_Hf": 0.33}, "La": {"effective_coordination_number": 5.46, "oxygen_bond_angstrom": 2.422, "share_of_its_oxygens_on_Si": 0.45, "share_of_its_oxygens_on_Hf": 0.55}}, "Si_O_Si_bridges": 42, "oxygens_on_one_Si": 12, "O_O_bonds": 0}, "structure_from_the_learned_potentials": {"cell_angstrom": [10.5, 10.5, 30.0], "elements": "O O O O Si O O Si Si Si O O Si O O O O Si Si O O O O O Si Si O Si O O O O O Si Si Si O Si Si Si Si O O O O O O Si O O O O O O O O O O Si Si Si O O Si O O Si O O O Si O O O Hf O O Hf O O O Hf O O Hf O Hf Hf O O O O Hf Hf Hf O O O Hf Hf O O O O O O O Hf Hf Hf Hf O O Hf Hf O O O O Hf O O Hf Hf O Hf O Hf O O O Hf O O O O O O Hf O O O O O O O O O La Ba O La O O O Ba O Ba Ba Ba Ba", "tags": "01001011111001110110111010011010100000000111001001101010000100000110111021211212122221222112111221122222221111111222111112112112121212122222121111111111111111111", "positions_angstrom": [[6.782, 2.084, 7.613], [9.746, 6.677, 10.438], [2.41, 1.189, 8.41], [6.141, 0.869, 5.373], [9.537, 4.798, 14.833], [6.708, 7.78, 6.641], [5.518, 8.122, 11.353], [0.03, 0.766, 11.646], [0.064, 5.286, 9.964], [6.805, 8.849, 12.035], [5.897, 3.735, 14.28], [4.824, 8.987, 5.494], [7.979, 6.825, 7.059], [5.422, 2.224, 12.242], [4.691, 6.281, 9.768], [9.618, 4.048, 10.618], [10.348, 5.186, 8.295], [2.528, 0.418, 9.861], [8.352, 7.372, 9.991], [9.706, 1.882, 8.015], [1.464, 1.039, 10.899], [7.208, 8.339, 13.478], [7.158, 6.32, 10.358], [5.014, 4.557, 7.81], [5.358, 0.938, 11.27], [10.426, 5.354, 6.679], [1.465, 5.712, 6.227], [9.43, 3.527, 12.19], [2.149, 9.377, 9.458], [2.702, 5.34, 8.505], [7.809, 3.349, 12.328], [10.083, 3.88, 6.123], [10.231, 2.149, 12.482], [9.359, 0.531, 8.85], [7.016, 2.098, 6.0], [4.957, 0.007, 6.101], [5.346, 5.989, 5.551], [6.513, 0.741, 8.47], [1.21, 9.049, 8.133], [5.143, 7.518, 6.161], [9.977, 2.309, 6.469], [8.047, 8.665, 10.909], [8.853, 4.222, 17.79], [9.998, 4.654, 13.2], [9.336, 6.486, 6.184], [7.905, 10.429, 8.488], [3.917, 0.489, 10.701], [2.366, 6.455, 7.378], [0.948, 1.643, 6.134], [6.277, 10.367, 11.999], [6.177, 1.318, 9.908], [7.331, 5.355, 7.249], [2.612, 5.508, 16.928], [8.602, 1.874, 5.66], [4.286, 3.698, 10.119], [1.222, 7.476, 7.923], [6.362, 3.542, 5.6], [3.753, 7.246, 7.024], [2.174, 0.802, 6.814], [5.625, 6.555, 11.049], [5.979, 4.816, 6.529], [10.334, 9.829, 8.408], [5.356, 10.391, 7.699], [4.13, 4.898, 9.126], [1.809, 9.721, 6.786], [1.372, 5.369, 10.843], [6.64, 2.653, 13.376], [3.577, 0.885, 5.993], [9.421, 0.845, 10.418], [5.448, 5.658, 12.328], [2.096, 5.175, 15.441], [8.545, 7.534, 8.379], [7.688, 5.612, 22.801], [4.229, 4.527, 18.701], [2.436, 6.731, 23.097], [2.439, 6.882, 20.943], [4.461, 9.883, 19.479], [9.438, 1.479, 23.098], [9.701, 9.342, 20.136], [7.686, 8.138, 22.608], [7.782, 6.612, 18.951], [4.186, 4.147, 24.197], [4.178, 2.891, 22.614], [5.936, 8.104, 24.56], [2.436, 1.482, 23.099], [5.942, 7.458, 20.871], [5.938, 6.73, 23.092], [4.185, 9.396, 24.195], [2.439, 5.297, 24.627], [0.858, 4.194, 18.794], [7.301, 1.395, 14.042], [0.683, 8.137, 22.611], [7.816, 8.114, 20.337], [2.78, 0.581, 19.192], [4.425, 3.314, 20.475], [5.939, 5.296, 24.621], [0.684, 2.888, 22.616], [2.81, 0.846, 17.223], [7.717, 2.744, 16.902], [5.937, 1.48, 23.097], [9.437, 2.852, 24.569], [2.434, 8.104, 24.567], [5.936, 0.044, 24.624], [2.437, 0.046, 24.625], [4.186, 0.365, 22.805], [7.686, 2.888, 22.613], [9.45, 4.167, 20.595], [9.589, 5.443, 19.086], [7.624, 3.084, 20.578], [0.778, 2.922, 20.455], [4.041, 8.236, 20.447], [4.11, 7.019, 18.885], [2.424, 6.141, 14.188], [0.686, 9.393, 24.196], [7.687, 9.392, 24.194], [9.437, 0.042, 24.625], [7.7, 2.061, 18.887], [6.222, 4.459, 20.181], [7.5, 9.654, 19.103], [9.082, 0.543, 19.113], [9.432, 6.885, 20.959], [7.687, 0.363, 22.807], [2.477, 5.574, 19.017], [5.869, 5.836, 18.344], [9.436, 8.101, 24.563], [0.676, 8.062, 20.494], [2.53, 4.197, 20.605], [7.688, 4.146, 24.194], [5.961, 1.966, 21.08], [9.436, 5.295, 24.623], [0.681, 6.795, 18.904], [0.687, 4.144, 24.2], [2.392, 1.651, 20.985], [5.935, 2.855, 24.565], [5.898, 7.057, 16.746], [0.687, 0.361, 22.806], [0.689, 5.61, 22.807], [2.435, 2.855, 24.57], [9.438, 6.729, 23.094], [4.178, 8.14, 22.611], [9.342, 1.63, 20.933], [4.186, 5.614, 22.806], [9.074, 0.958, 17.061], [2.133, 9.323, 20.092], [6.106, 1.611, 16.598], [2.627, 3.651, 15.105], [0.64, 1.363, 19.064], [8.601, 6.083, 14.86], [6.338, 6.046, 14.776], [8.75, 10.186, 14.669], [6.294, 4.368, 16.99], [4.293, 2.897, 16.814], [4.167, 2.043, 19.043], [8.913, 3.373, 15.263], [10.48, 9.985, 12.576], [7.051, 3.779, 9.785], [0.44, 5.062, 15.597], [3.3, 4.068, 12.516], [0.689, 7.233, 12.679], [5.62, 9.683, 17.322], [0.702, 2.471, 16.718]]}, "structure_after_r2SCAN": {"cell_angstrom": [10.5, 10.5, 30.0], "elements": "O O O O Si O O Si Si Si O O Si O O O O Si Si O O O O O Si Si O Si O O O O O Si Si Si O Si Si Si Si O O O O O O Si O O O O O O O O O O Si Si Si O O Si O O Si O O O Si O O O Hf O O Hf O O O Hf O O Hf O Hf Hf O O O O Hf Hf Hf O O O Hf Hf O O O O O O O Hf Hf Hf Hf O O Hf Hf O O O O Hf O O Hf Hf O Hf O Hf O O O Hf O O O O O O Hf O O O O O O O O O La Ba O La O O O Ba O Ba Ba Ba Ba", "tags": "01001011111001110110111010011010100000000111001001101010000100000110111021211212122221222112111221122222221111111222111112112112121212122222121111111111111111111", "positions_angstrom": [[6.782, 2.084, 7.613], [9.777, 6.74, 10.424], [2.41, 1.189, 8.41], [6.141, 0.869, 5.373], [9.726, 5.052, 14.709], [6.708, 7.78, 6.641], [5.526, 8.132, 11.34], [-0.006, 0.834, 11.65], [0.077, 5.334, 9.959], [6.801, 8.897, 12.018], [5.943, 3.773, 14.283], [4.824, 8.987, 5.494], [7.979, 6.825, 7.059], [5.506, 2.313, 12.189], [4.696, 6.28, 9.756], [9.618, 4.112, 10.587], [10.348, 5.186, 8.295], [2.516, 0.431, 9.868], [8.372, 7.412, 9.993], [9.706, 1.882, 8.015], [1.423, 1.031, 10.872], [7.214, 8.412, 13.456], [7.176, 6.357, 10.308], [5.014, 4.557, 7.81], [5.35, 0.994, 11.275], [10.426, 5.354, 6.679], [1.465, 5.712, 6.227], [9.487, 3.644, 12.18], [2.164, 9.381, 9.448], [2.702, 5.34, 8.505], [7.868, 3.513, 12.357], [10.083, 3.88, 6.123], [10.267, 2.251, 12.434], [9.359, 0.531, 8.85], [7.016, 2.098, 6.0], [4.957, 0.007, 6.101], [5.346, 5.989, 5.551], [6.513, 0.741, 8.47], [1.21, 9.049, 8.133], [5.143, 7.518, 6.161], [9.977, 2.309, 6.469], [8.033, 8.716, 10.879], [9.115, 4.561, 17.632], [10.168, 4.793, 13.086], [9.336, 6.486, 6.184], [7.905, 10.429, 8.488], [3.894, 0.556, 10.718], [2.366, 6.455, 7.378], [0.948, 1.643, 6.134], [6.213, 10.388, 12.001], [6.159, 1.312, 9.894], [7.331, 5.355, 7.249], [2.819, 5.98, 16.755], [8.602, 1.874, 5.66], [4.266, 3.676, 10.089], [1.222, 7.476, 7.923], [6.362, 3.542, 5.6], [3.753, 7.246, 7.024], [2.174, 0.802, 6.814], [5.66, 6.574, 11.014], [5.979, 4.816, 6.529], [10.334, 9.829, 8.408], [5.356, 10.391, 7.699], [4.13, 4.898, 9.126], [1.809, 9.721, 6.786], [1.411, 5.423, 10.786], [6.716, 2.727, 13.365], [3.577, 0.885, 5.993], [9.39, 0.871, 10.414], [5.53, 5.618, 12.247], [2.286, 5.501, 15.33], [8.545, 7.534, 8.379], [7.965, 6.025, 22.64], [4.463, 4.894, 18.522], [2.713, 7.144, 22.937], [2.711, 7.268, 20.768], [4.728, 10.274, 19.364], [9.715, 1.892, 22.938], [9.964, 9.716, 20.001], [7.963, 8.551, 22.448], [8.05, 6.957, 18.789], [4.463, 4.56, 24.037], [4.455, 3.303, 22.454], [6.214, 8.516, 24.4], [2.713, 1.895, 22.938], [6.215, 7.824, 20.699], [6.216, 7.142, 22.932], [4.463, 9.809, 24.035], [2.716, 5.71, 24.467], [1.135, 4.564, 18.62], [7.432, 1.439, 13.896], [0.96, 8.55, 22.451], [8.091, 8.468, 20.178], [3.03, 0.948, 19.047], [4.671, 3.676, 20.314], [6.217, 5.708, 24.46], [0.962, 3.301, 22.456], [3.072, 1.156, 17.067], [7.954, 3.044, 16.824], [6.215, 1.893, 22.937], [9.714, 3.265, 24.408], [2.711, 8.517, 24.406], [6.214, 0.457, 24.463], [2.715, 0.459, 24.464], [4.463, 0.778, 22.645], [7.963, 3.3, 22.453], [9.716, 4.552, 20.416], [9.862, 5.815, 18.906], [7.891, 3.474, 20.436], [1.041, 3.313, 20.296], [4.312, 8.613, 20.301], [4.408, 7.406, 18.724], [2.599, 6.368, 14.002], [0.964, 9.806, 24.035], [7.964, 9.805, 24.034], [9.715, 0.455, 24.465], [7.958, 2.398, 18.771], [6.479, 4.834, 19.998], [7.773, 9.977, 18.909], [9.341, 0.891, 18.992], [9.711, 7.256, 20.788], [7.965, 0.776, 22.646], [2.735, 5.967, 18.872], [6.119, 6.184, 18.231], [9.713, 8.514, 24.403], [0.941, 8.435, 20.342], [2.784, 4.596, 20.451], [7.966, 4.559, 24.033], [6.226, 2.365, 20.914], [9.713, 5.708, 24.462], [0.94, 7.187, 18.73], [0.965, 4.557, 24.04], [2.679, 2.057, 20.815], [6.213, 3.268, 24.405], [6.175, 7.352, 16.579], [0.965, 0.774, 22.645], [0.966, 6.023, 22.646], [2.713, 3.267, 24.41], [9.716, 7.142, 22.933], [4.455, 8.553, 22.451], [9.607, 2.019, 20.778], [4.463, 6.027, 22.646], [9.321, 1.265, 16.931], [2.394, 9.68, 19.882], [6.377, 1.886, 16.5], [2.803, 3.96, 15.058], [0.899, 1.729, 18.922], [8.822, 6.359, 14.636], [6.521, 6.18, 14.724], [8.799, 10.225, 14.787], [6.55, 4.69, 16.859], [4.558, 3.2, 16.663], [4.421, 2.406, 18.877], [9.064, 3.646, 15.125], [10.433, 10.084, 12.615], [7.002, 3.785, 9.898], [0.624, 5.363, 15.457], [3.323, 4.182, 12.501], [0.786, 7.408, 12.628], [5.767, 9.985, 17.185], [0.927, 2.742, 16.573]]}, "run_times": ["melt and quench of 2 cells with the learned potential PET-MAD, 64 runs (161 atoms): 2,527 to 5,559 s each on 4 vCPUs (AMD EPYC, Intel Xeon).", "r²SCAN relaxation, 128 runs (161 atoms): 138 to 1,475 s each on 16 vCPUs (AMD EPYC, Intel Xeon).", "HSE06 single point, 4 runs (161 atoms): 414 to 770 s each on 16 vCPUs (AMD EPYC, Intel Xeon)."]}